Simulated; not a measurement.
{"formula": "C20H13ClS", "space_group": "P-1", "property": "refractive index and optical absorption", "method": {"name": "r²SCAN+rVV10 by independent particles, moved to HSE06's gap, without excitons, local fields, phonons or spin–orbit coupling", "program": "dft", "known_error": "In our tests on three crystals of molecules or rare-gas atoms the refractive index was 6 to 9% too high, partly because their relaxed cells are denser than the measured ones."}, "notes": ["Local fields, which are strong in a molecule or a molecular ion, would lower the index most along its bonds, and can halve the birefringence.", "The onsets rest on HSE06's gap, which is too narrow in such crystals, and leave out excitons, which lower a real edge and so take back much of that error, or reverse it. In our two tests, that gap lay 0.3 and 0.4 eV above the measured edge of absorption."], "caution": "The crystal's structure or ground state is in some doubt; see the notes after the results.", "values": {"refractive_index_at_long_wavelengths": 1.98, "electronic_permittivity": 3.91, "refractive_index_at_589_nm": 2.15, "refractive_index_at_589_nm_by_polarisation": {"at 32° from b": 1.87, "at 55° from c": 2.25, "at 42° from a": 2.3}, "birefringence_at_long_wavelengths": 0.324, "birefringence_at_589_nm": 0.432, "abbe_number": null, "onset_of_direct_absorption_at_1_per_μm_eV": 2.45, "onset_above_band_gap_eV": 0.1, "onset_of_direct_absorption_at_10_per_μm_eV": 2.55, "direct_absorption_at_589_nm_per_μm": 0, "efficiency_of_an_ideal_solar_cell_0.5_μm_thick_by_direct_absorption_percent": 12.2}, "structure": {"cell": {"a": 5.432, "b": 11.051, "c": 13.113, "alpha": 106.38, "beta": 93.94, "gamma": 100.42}, "sites": [["C", "2i", 0.014, 0.1378, 0.1126], ["C", "2i", 0.0724, 0.376, 0.5809], ["C", "2i", 0.0522, 0.3691, 0.1759], ["C", "2i", 0.0832, 0.7536, 0.8843], ["C", "2i", 0.0868, 0.3284, 0.4739], ["C", "2i", 0.1026, 0.7742, 0.5929], ["C", "2i", 0.1299, 0.6767, 0.3709], ["C", "2i", 0.1505, 0.6322, 0.2607], ["C", "2i", 0.216, 0.2058, 0.8641], ["C", "2i", 0.25, 0.1519, 0.1681], ["C", "2i", 0.2361, 0.1608, 0.7573], ["C", "2i", 0.2867, 0.3808, 0.2326], ["C", "2i", 0.3042, 0.8258, 0.5505], ["C", "2i", 0.3244, 0.7801, 0.4392], ["C", "2i", 0.3554, 0.6867, 0.2163], ["C", "2i", 0.3864, 0.2728, 0.2285], ["C", "2i", 0.3825, 0.6443, 0.1056], ["C", "2i", 0.4098, 0.3036, 0.9332], ["C", "2i", 0.449, 0.212, 0.7136], ["C", "2i", 0.4699, 0.1684, 0.6046], ["H", "2i", 0.0954, 0.9568, 0.9319], ["H", "2i", 0.0879, 0.8107, 0.6777], ["H", "2i", 0.0507, 0.168, 0.8961], ["H", "2i", 0.0881, 0.0859, 0.7036], ["H", "2i", 0.2168, 0.4552, 0.6313], ["H", "2i", 0.2444, 0.3696, 0.4394], ["H", "2i", 0.2656, 0.7651, 0.9291], ["H", "2i", 0.2362, 0.5689, 0.0519], ["H", "2i", 0.3202, 0.0934, 0.552], ["H", "2i", 0.3939, 0.4749, 0.2794], ["H", "2i", 0.3911, 0.3388, 1.0178], ["H", "2i", 0.4529, 0.9028, 0.6013], ["H", "2i", 0.431, 0.7172, 0.7278], ["S", "2i", 0.0841, 0.4972, 0.8235], ["Cl", "2i", 0.38, 0.0175, 0.1622]], "relaxed_in": "r²SCAN+rVV10", "starting_structure": "a measured one from the Crystallography Open Database"}, "ground_state": {"method": "r²SCAN+rVV10", "program": "dft", "energy_above_hull_meV_per_atom": 169, "magnetic_order": "none"}, "notes_on_the_results": {"notes": ["Every transition is moved up by 0.56 eV, which makes the least direct gap 2.36 eV, as in HSE06. That is also its band gap, to within 0.02 eV.", "The transition across r²SCAN+rVV10's least direct gap, at Γ, is forbidden or nearly so: its Kane energy 2|p|²/m is under 0.01 eV. The first transition at that point whose mean Kane energy is 1 eV or more lies 1.63 eV higher.", "Some polarisation reaches 1 per μm at 2.41 eV, and at 2.99 eV all of them do, a spread of 0.58 eV. The first polarisation lies at 41° from a and the last at 36° from b, 83° apart.", "Up to 9 eV, the mean ε₂, smoothed by 0.1 eV, has 5 peaks, of which the lowest in energy and the most prominent are 1.3 at 2.6 eV, 1.3 at 3.1 eV, 10 at 4.2 eV and 2.8 at 6.2 eV.", "The mean index rises by 0.3050 from 656 to 486 nm, for an Abbe number of 3.8, which doesn't count, since the crystal absorbs at or near those wavelengths.", "Sunlight (AM1.5G) offers 8.3 mA/cm² above the band gap of 2.34 eV, of which a film 500 nm thick on a mirror, with no reflection at its front, absorbs 6.5. With only the radiative loss of a perfect absorber with that gap, a film's efficiency would be 12.2%.", "The remaining notes are on the crystal's structure and ground state.", "Its volume ends 7% smaller than in the measured structure from which it began. The calculation leaves out thermal and zero-point expansion.", "In our tests on crystals of molecules, so narrow a gap in r²SCAN+rVV10 was typically 25 to 40% narrower than HSE06's, which may itself be too narrow."]}, "run_times": {"this_property": ["HSE06 single point with band energies (70 atoms, 12 k-points, bands at 4 k-points): 50 s on 32 vCPUs (Intel Xeon).", "r²SCAN+rVV10 single point with independent-particle optics (70 atoms, 30 k-points, 280 bands, k·p interpolation between the k-points): 77 s on 16 vCPUs (Intel Xeon).", "r²SCAN+rVV10 single point with independent-particle optics (70 atoms, 30 k-points, 1 k-point for the optics, 92 empty bands): 63 s on 16 vCPUs (Intel Xeon).", "Together these used 64 vCPU-minutes."]}}